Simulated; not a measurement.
{"series": "interstitial Ga in a stack of amorphous Al₂O₃ on amorphous In₃GaZn₂O₈, by its depth at interface 2, amorphous In₃GaZn₂O₈ over amorphous Al₂O₃", "what_changes": "its depth, and with it the local bonds and strain, and the potential of any built-in field, which in a glass is an accident of this small cell", "about": "These values are gathered from the members' own records, and the series may have further members that aren't given here. A pair of members is compared in the methods that have both. The methods disagree on it if two put it in opposite orders, each by more than any stated margin, and it's otherwise too close to tell if one is within that margin. Signs are counted likewise. A percentage is null where the mean size is within the margin. Agreement between methods doesn't show that they're right.", "quantities": [{"quantity": "the formation energy of charge +1, in eV, with atoms exchanged with their elements and the Fermi level at the valence edge of amorphous In₃GaZn₂O₈"}, {"quantity": "the level +2/+1, in eV over the valence edge of amorphous In₃GaZn₂O₈", "methods_and_checks": ["Plane-wave PAW DFT, with waves that fade out about a cutoff of 510 eV and end at 561, the one k-point (¼, ¼, ¼) and 0.01 eV of Gaussian smearing. The meta-GGA r²SCAN and the screened hybrid HSE06 each relaxed all the atoms, at a fixed lattice. Each cell is a periodic stack of 200 to 350 atoms or so, and a charge's images are corrected for in a model of layered dielectrics. Each charge has the lowest form that a search found near that site with the charge kept at the defect. Where a level lies outside the stack's gap, one of its charges is only metastable, and may lie several eV over a form that gives its carrier to the bands. A layer's band edges are calculated apart, in the same functional on a k-mesh, and lined up by the potential at its inner atoms. They are the bulk material's, and lack a thin layer's confinement, though a monolayer's are those of the lone sheet. A crystal's have r²SCAN's shift from spin–orbit coupling, which nothing else has, and a glass's lie in the tails of its bands. Against 10 measured levels of dangling bonds at Si and SiC under SiO₂, HSE06 was 0.58 eV off on average (28% of the gap). That failed our check, as it did no better between like cases than predicting no change. On Si its +1/0 levels were on average 0.31 eV too low (28%), and its 0/−1 levels 0.13 eV too high (12%). On SiC those of a C adatom over a second-layer C, which may not be the measured centre, were 2.01 eV too high (62%). Against 46 measured levels of main-group defects in bulk crystals, placed in the middle of such stacks' channels, HSE06 gave a value for 43, and was 0.13 eV off on average (7% of the gap). That missed our marks, but beat predicting no change between like cases. Against 24 measured levels of transition metals placed likewise, HSE06 was 0.18 eV off on average (13% of the gap). That passed our check. Against 9 measured levels in insulators, which are less surely assigned, HSE06 gave a value for 7, and was 0.54 eV off on average (8% of the insulator's calculated gap), mostly too low. That missed our marks, but beat predicting no change between like cases. Against 36 measured valence offsets at insulators, HSE06 was 0.73 eV off on average (36% of their size), mostly too low. That missed our marks, but beat predicting no change between like cases. HSE06's isotropic hyperfine couplings were a median of 22% from 9 measured ones. That missed our marks, but beat predicting no change between like cases."], "members": [{"member": "in charge +2, 4.9 Å into the amorphous Al₂O₃ from interface 2, amorphous In₃GaZn₂O₈ over amorphous Al₂O₃; in charge +1, 5.0 Å into the amorphous Al₂O₃ from interface 2, amorphous In₃GaZn₂O₈ over amorphous Al₂O₃ (started beside O71)", "note": "In HSE06 these two charges are never the lowest together. A cell of twice the area moves HSE06's energy of charge +2 by +0.17 eV, so the values aren't converged to better than that.", "HSE06": 2.93, "HISS": 3.64, "TASK": 2.56, "r²SCAN": 2.03}, {"member": "in charge +2, 1.6 Å into the amorphous Al₂O₃ from interface 2, amorphous In₃GaZn₂O₈ over amorphous Al₂O₃; in charge +1, 0.4 Å into the amorphous In₃GaZn₂O₈ from interface 2, amorphous In₃GaZn₂O₈ over amorphous Al₂O₃ (started beside O73)", "note": "In HSE06 these two charges are never the lowest together. In charge +1 the atoms ended in different forms in HSE06 and r²SCAN, so part of their difference is one of structure. A cell of twice the area moves HSE06's energy of charge +1 by +0.19 eV, so the values aren't converged to better than that. In a cell of twice the area, charge +1 relaxed to other bonds, which is part of its change there. In HSE06's charge +3 the atoms that have moved or rebonded reach nearly or right across the cell, so that form may need its own periodic images. A cell of twice the area gave no check of it.", "HSE06": 2.58, "HISS": 3.0, "TASK": 1.99, "r²SCAN": 1.76}, {"member": "in charge +2, 0.1 Å into the amorphous In₃GaZn₂O₈ from interface 2, amorphous In₃GaZn₂O₈ over amorphous Al₂O₃; in charge +1, 0.6 Å into the amorphous In₃GaZn₂O₈ from interface 2, amorphous In₃GaZn₂O₈ over amorphous Al₂O₃ (started beside O136)", "note": "In HSE06 these two charges are never the lowest together. In HSE06 these atoms have left their sites in the clean stack, by up to 4.9 Å: in charge +3 and +2, Zn55. The energies and levels of such a charge include that rearrangement. In charge +1 the atoms ended in different forms in HSE06 and r²SCAN, so part of their difference is one of structure. In HSE06's charge +3 the added atom has pushed one of the stack's own over 2 Å away. The place given is the added atom's, and the trap may lie several Å from it. In a cell of twice the area, charge +3 relaxed to other bonds, which is part of its change there. In HSE06's charge +1 the atoms that have moved or rebonded reach nearly or right across the cell, so that form may need its own periodic images. ", "HSE06": 1.53, "HISS": 1.96, "TASK": 0.86, "r²SCAN": 0.79}], "agreement": {"margin": 0.05, "HISS against HSE06": {"on_each_member's_sign": {"agree": 3, "disagree": 0}, "on_each_pair's_order": {"agree": 3, "disagree": 0}, "mean_difference": 0.52, "mean_absolute_difference_as_percent_of_the_mean_size": 22.2, "mean_absolute_difference_in_changes_between_members_as_percent_of_their_mean_size": 20.7}, "TASK against HSE06": {"on_each_member's_sign": {"agree": 3, "disagree": 0}, "on_each_pair's_order": {"agree": 3, "disagree": 0}, "mean_difference": -0.543, "mean_absolute_difference_as_percent_of_the_mean_size": 23.2, "mean_absolute_difference_in_changes_between_members_as_percent_of_their_mean_size": 21.4}, "r²SCAN against HSE06": {"on_each_member's_sign": {"agree": 3, "disagree": 0}, "on_each_pair's_order": {"agree": 3, "disagree": 0}, "mean_difference": -0.82, "mean_absolute_difference_as_percent_of_the_mean_size": 34.9, "mean_absolute_difference_in_changes_between_members_as_percent_of_their_mean_size": 11.4}}}, {"quantity": "the level +3/+1, in eV over the valence edge of amorphous In₃GaZn₂O₈", "methods_and_checks": ["Plane-wave PAW DFT, with waves that fade out about a cutoff of 510 eV and end at 561, the one k-point (¼, ¼, ¼) and 0.01 eV of Gaussian smearing. The meta-GGA r²SCAN and the screened hybrid HSE06 each relaxed all the atoms, at a fixed lattice. Each cell is a periodic stack of 200 to 350 atoms or so, and a charge's images are corrected for in a model of layered dielectrics. Each charge has the lowest form that a search found near that site with the charge kept at the defect. Where a level lies outside the stack's gap, one of its charges is only metastable, and may lie several eV over a form that gives its carrier to the bands. A layer's band edges are calculated apart, in the same functional on a k-mesh, and lined up by the potential at its inner atoms. They are the bulk material's, and lack a thin layer's confinement, though a monolayer's are those of the lone sheet. A crystal's have r²SCAN's shift from spin–orbit coupling, which nothing else has, and a glass's lie in the tails of its bands. Against 10 measured levels of dangling bonds at Si and SiC under SiO₂, HSE06 was 0.58 eV off on average (28% of the gap). That failed our check, as it did no better between like cases than predicting no change. On Si its +1/0 levels were on average 0.31 eV too low (28%), and its 0/−1 levels 0.13 eV too high (12%). On SiC those of a C adatom over a second-layer C, which may not be the measured centre, were 2.01 eV too high (62%). Against 46 measured levels of main-group defects in bulk crystals, placed in the middle of such stacks' channels, HSE06 gave a value for 43, and was 0.13 eV off on average (7% of the gap). That missed our marks, but beat predicting no change between like cases. Against 24 measured levels of transition metals placed likewise, HSE06 was 0.18 eV off on average (13% of the gap). That passed our check. Against 9 measured levels in insulators, which are less surely assigned, HSE06 gave a value for 7, and was 0.54 eV off on average (8% of the insulator's calculated gap), mostly too low. That missed our marks, but beat predicting no change between like cases. Against 36 measured valence offsets at insulators, HSE06 was 0.73 eV off on average (36% of their size), mostly too low. That missed our marks, but beat predicting no change between like cases. HSE06's isotropic hyperfine couplings were a median of 22% from 9 measured ones. That missed our marks, but beat predicting no change between like cases."], "members": [{"member": "in charge +3, 4.9 Å into the amorphous Al₂O₃ from interface 2, amorphous In₃GaZn₂O₈ over amorphous Al₂O₃; in charge +1, 5.0 Å into the amorphous Al₂O₃ from interface 2, amorphous In₃GaZn₂O₈ over amorphous Al₂O₃ (started beside O71)", "note": "A cell of twice the area moves HSE06's energy of charge +2 by +0.17 eV, so the values aren't converged to better than that.", "HSE06": 3.46, "HISS": 4.14, "TASK": 2.89, "r²SCAN": 2.57}, {"member": "in charge +3, 1.6 Å into the amorphous Al₂O₃ from interface 2, amorphous In₃GaZn₂O₈ over amorphous Al₂O₃; in charge +1, 0.4 Å into the amorphous In₃GaZn₂O₈ from interface 2, amorphous In₃GaZn₂O₈ over amorphous Al₂O₃ (started beside O73)", "note": "In charge +1 the atoms ended in different forms in HSE06 and r²SCAN, so part of their difference is one of structure. A cell of twice the area moves HSE06's energy of charge +1 by +0.19 eV, so the values aren't converged to better than that. In a cell of twice the area, charge +1 relaxed to other bonds, which is part of its change there. In HSE06's charge +3 the atoms that have moved or rebonded reach nearly or right across the cell, so that form may need its own periodic images. A cell of twice the area gave no check of it.", "HSE06": 2.89, "HISS": 3.43, "TASK": 2.2, "r²SCAN": 2.03}, {"member": "in charge +3, 0.7 Å into the amorphous In₃GaZn₂O₈ from interface 2, amorphous In₃GaZn₂O₈ over amorphous Al₂O₃; in charge +1, 0.6 Å into the amorphous In₃GaZn₂O₈ from interface 2, amorphous In₃GaZn₂O₈ over amorphous Al₂O₃ (started beside O136)", "note": "In HSE06 these atoms have left their sites in the clean stack, by up to 4.9 Å: in charge +3 and +2, Zn55. The energies and levels of such a charge include that rearrangement. In charge +1 the atoms ended in different forms in HSE06 and r²SCAN, so part of their difference is one of structure. In HSE06's charge +3 the added atom has pushed one of the stack's own over 2 Å away. The place given is the added atom's, and the trap may lie several Å from it. In a cell of twice the area, charge +3 relaxed to other bonds, which is part of its change there. In HSE06's charge +1 the atoms that have moved or rebonded reach nearly or right across the cell, so that form may need its own periodic images. ", "HSE06": 3.12, "HISS": 3.57, "TASK": 2.62, "r²SCAN": 2.41}], "agreement": {"margin": 0.05, "HISS against HSE06": {"on_each_member's_sign": {"agree": 3, "disagree": 0}, "on_each_pair's_order": {"agree": 3, "disagree": 0}, "mean_difference": 0.557, "mean_absolute_difference_as_percent_of_the_mean_size": 17.6, "mean_absolute_difference_in_changes_between_members_as_percent_of_their_mean_size": 40.4}, "TASK against HSE06": {"on_each_member's_sign": {"agree": 3, "disagree": 0}, "on_each_pair's_order": {"agree": 3, "disagree": 0}, "mean_difference": -0.587, "mean_absolute_difference_as_percent_of_the_mean_size": 18.6, "mean_absolute_difference_in_changes_between_members_as_percent_of_their_mean_size": 33.3}, "r²SCAN against HSE06": {"on_each_member's_sign": {"agree": 3, "disagree": 0}, "on_each_pair's_order": {"agree": 3, "disagree": 0}, "mean_difference": -0.82, "mean_absolute_difference_as_percent_of_the_mean_size": 26.0, "mean_absolute_difference_in_changes_between_members_as_percent_of_their_mean_size": 31.6}}}, {"quantity": "the formation energy of charge +2, in eV, with atoms exchanged with their elements and the Fermi level at the valence edge of amorphous In₃GaZn₂O₈"}, {"quantity": "the level +3/+2, in eV over the valence edge of amorphous In₃GaZn₂O₈", "methods_and_checks": ["Plane-wave PAW DFT, with waves that fade out about a cutoff of 510 eV and end at 561, the one k-point (¼, ¼, ¼) and 0.01 eV of Gaussian smearing. The meta-GGA r²SCAN and the screened hybrid HSE06 each relaxed all the atoms, at a fixed lattice. Each cell is a periodic stack of 200 to 350 atoms or so, and a charge's images are corrected for in a model of layered dielectrics. Each charge has the lowest form that a search found near that site with the charge kept at the defect. Where a level lies outside the stack's gap, one of its charges is only metastable, and may lie several eV over a form that gives its carrier to the bands. A layer's band edges are calculated apart, in the same functional on a k-mesh, and lined up by the potential at its inner atoms. They are the bulk material's, and lack a thin layer's confinement, though a monolayer's are those of the lone sheet. A crystal's have r²SCAN's shift from spin–orbit coupling, which nothing else has, and a glass's lie in the tails of its bands. Against 10 measured levels of dangling bonds at Si and SiC under SiO₂, HSE06 was 0.58 eV off on average (28% of the gap). That failed our check, as it did no better between like cases than predicting no change. On Si its +1/0 levels were on average 0.31 eV too low (28%), and its 0/−1 levels 0.13 eV too high (12%). On SiC those of a C adatom over a second-layer C, which may not be the measured centre, were 2.01 eV too high (62%). Against 46 measured levels of main-group defects in bulk crystals, placed in the middle of such stacks' channels, HSE06 gave a value for 43, and was 0.13 eV off on average (7% of the gap). That missed our marks, but beat predicting no change between like cases. Against 24 measured levels of transition metals placed likewise, HSE06 was 0.18 eV off on average (13% of the gap). That passed our check. Against 9 measured levels in insulators, which are less surely assigned, HSE06 gave a value for 7, and was 0.54 eV off on average (8% of the insulator's calculated gap), mostly too low. That missed our marks, but beat predicting no change between like cases. Against 36 measured valence offsets at insulators, HSE06 was 0.73 eV off on average (36% of their size), mostly too low. That missed our marks, but beat predicting no change between like cases. HSE06's isotropic hyperfine couplings were a median of 22% from 9 measured ones. That missed our marks, but beat predicting no change between like cases."], "members": [{"member": "in charge +3, 4.9 Å into the amorphous Al₂O₃ from interface 2, amorphous In₃GaZn₂O₈ over amorphous Al₂O₃; in charge +2, 4.9 Å into the amorphous Al₂O₃ from interface 2, amorphous In₃GaZn₂O₈ over amorphous Al₂O₃ (started beside O71)", "note": "In HSE06 these two charges are never the lowest together. A cell of twice the area moves HSE06's energy of charge +2 by +0.17 eV, so the values aren't converged to better than that.", "HSE06": 3.99, "HISS": 4.64, "TASK": 3.23, "r²SCAN": 3.11}, {"member": "in charge +3, 1.6 Å into the amorphous Al₂O₃ from interface 2, amorphous In₃GaZn₂O₈ over amorphous Al₂O₃; in charge +2, 1.6 Å into the amorphous Al₂O₃ from interface 2, amorphous In₃GaZn₂O₈ over amorphous Al₂O₃ (started beside O73)", "note": "In HSE06 these two charges are never the lowest together. In charge +1 the atoms ended in different forms in HSE06 and r²SCAN, so part of their difference is one of structure. A cell of twice the area moves HSE06's energy of charge +1 by +0.19 eV, so the values aren't converged to better than that. In a cell of twice the area, charge +1 relaxed to other bonds, which is part of its change there. In HSE06's charge +3 the atoms that have moved or rebonded reach nearly or right across the cell, so that form may need its own periodic images. A cell of twice the area gave no check of it.", "TASK": 2.4, "r²SCAN": 2.29}, {"member": "in charge +3, 0.7 Å into the amorphous In₃GaZn₂O₈ from interface 2, amorphous In₃GaZn₂O₈ over amorphous Al₂O₃; in charge +2, 0.1 Å into the amorphous In₃GaZn₂O₈ from interface 2, amorphous In₃GaZn₂O₈ over amorphous Al₂O₃ (started beside O136)", "note": "In HSE06 these two charges are never the lowest together. In HSE06 these atoms have left their sites in the clean stack, by up to 4.9 Å: in charge +3 and +2, Zn55. The energies and levels of such a charge include that rearrangement. In charge +1 the atoms ended in different forms in HSE06 and r²SCAN, so part of their difference is one of structure. In HSE06's charge +3 the added atom has pushed one of the stack's own over 2 Å away. The place given is the added atom's, and the trap may lie several Å from it. In a cell of twice the area, charge +3 relaxed to other bonds, which is part of its change there. In HSE06's charge +1 the atoms that have moved or rebonded reach nearly or right across the cell, so that form may need its own periodic images. ", "HSE06": 4.72, "HISS": 5.19, "TASK": 4.38, "r²SCAN": 4.04}]}, {"quantity": "the formation energy of charge +3, in eV, with atoms exchanged with their elements and the Fermi level at the valence edge of amorphous In₃GaZn₂O₈"}]}